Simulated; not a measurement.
{"material": "amorphous Si₅₈Ca₂₃B₁₂Al₇ oxide", "family": "silicate glasses and oxynitrides", "design": {"base": "Si", "second": "Ca", "second_percent": 23, "third": "Al", "third_percent": 7, "fourth": "B", "fourth_percent": 12, "nitrogen": 0}, "nominal_atomic_percent": {"Al": 2.62, "B": 4.49, "Ca": 8.6, "O": 62.62, "Si": 21.68}, "method": "One cell of this glass, which learned potentials quenched from the melt and DFT then relaxed. One cell's values scatter about the glass's. Springs kept the hot anions from pairing. So fast a quench leaves more disorder than a real glass has, and the composition may really crystallise or unmix. VASP then calculated the cells in r²SCAN+rVV10 at one k-point, without spin. A cell counts as relaxed if no force is over 0.15 eV/Å. A learned potential proposes how the ions follow a strain or a field, and directions in which it slides are pinned. That can leave one cell's modulus a fifth too high. The moduli are Voigt's averages, an upper bound. Neighbours are counted within 1.32 times the cation's usual distance to its three nearest anions, and their means are over the cations. The mean bond length averages each kind of bond's median. The formation energy is from the elements' crystals and molecules, whose runs had their own cutoff and k-meshes, with no correction. The electrons' responses are plain r²SCAN's. The spectrum is of independent electrons on a finer mesh, with the empty bands raised by HSE06's shift. Tauc's line is fitted where α is 30,000 to 200,000 per cm, and no gap is given where it ends well below the cells' lowest transitions. The index is at 633 nm, from ε∞ in a finite field, with that spectrum's dispersion.", "check_against_measurements": {"summary": "Against measurements on dense films and bulk glasses of oxides and oxynitrides, this method's mean error, and its root-mean-square error in a change, were: density 1% low and 5% (45 cases); Young's modulus 18% low and 21% (29 cases); index 1% high and 3% (34 cases); dielectric constant κ 3% low and 37% (76 cases); Tauc gap 13% low and 23% (31 cases, and 1 with no value). Over amorphous materials of all sorts, they were 1% high and 2% for 50 bond lengths, and 1% high and 13% for 53 coordination numbers. No formation energy or thermal conductivity was compared.", "properties": {"density": {"bar": "met", "least_change_taken_as_resolved": "12%"}, "Young's modulus": {"bar": "missed, with an error in a change of 21% (23% among films), against a bar of 11% and 64% for predicting no change", "least_change_taken_as_resolved": "26%"}, "refractive index": {"bar": "missed, with an error in a change of 4.1% among films, against a bar of 3.5% and 19% for predicting no change", "least_change_taken_as_resolved": "7%"}, "dielectric constant κ": {"bar": "missed, with an error in a change of 37% (45% among films), against a bar of 15% and 90% for predicting no change", "least_change_taken_as_resolved": "57%"}, "Tauc gap": {"bar": "missed, with an error in a change of 23%, against a bar of 9% and 39% for predicting no change", "least_change_taken_as_resolved": "26%"}, "mean bond length": {"bar": "missed, with an error in a change of 2.7% among films, against a bar of 2% and 22% for predicting no change", "least_change_taken_as_resolved": "4%"}, "mean coordination number": {"bar": "missed, with an error in a change of 13% (15% among films), against a bar of 10% and 69% for predicting no change", "least_change_taken_as_resolved": "17%"}}}, "atoms_in_the_cell": {"Al": 3, "B": 5, "Ca": 9, "O": 65, "Si": 22}, "density_g_per_cm3": 2.368, "youngs_modulus_gpa": 59.603, "mean_coordination": 4.308, "mean_bond_length_angstrom": 1.847, "formation_energy_ev_per_atom": -3.036, "static_dielectric_constant": 5.38, "refractive_index": 1.524, "tauc_gap_ev": 6.917, "bulk_modulus_gpa": 46.555, "shear_modulus_gpa": 23.163, "electronic_dielectric_constant": 2.292, "hse06_gap_between_levels_at_gamma_ev": 5.666, "failures": [], "structure_from_the_learned_potential": {"cubic_cell_side_angstrom": 11.475, "positions_angstrom": {"Al": [[0.497, 4.044, 8.94], [8.265, 10.254, 0.53], [3.342, 5.247, 7.793]], "B": [[0.641, 4.446, 3.857], [2.476, 4.79, 10.493], [5.901, 5.585, 4.964], [3.223, 7.695, 2.836], [2.491, 2.912, 3.49]], "Ca": [[8.398, 1.666, 6.623], [6.588, 6.892, 7.565], [7.556, 2.086, 10.748], [5.634, 11.285, 1.387], [4.157, 5.075, 2.602], [10.881, 10.803, 6.428], [0.552, 11.229, 3.313], [1.099, 5.941, 1.378], [0.033, 9.59, 10.943]], "O": [[9.79, 7.398, 2.673], [9.461, 6.295, 5.223], [11.24, 7.322, 0.401], [1.246, 10.023, 1.415], [3.628, 2.825, 2.408], [10.049, 10.636, 4.161], [1.639, 1.816, 2.942], [8.491, 2.88, 8.561], [5.605, 0.669, 10.732], [3.857, 7.478, 10.473], [2.963, 2.769, 4.787], [6.14, 6.386, 10.906], [6.303, 5.813, 3.538], [1.49, 4.542, 11.302], [7.959, 10.574, 2.248], [4.805, 5.882, 8.648], [2.324, 1.859, 0.246], [1.429, 10.339, 5.159], [9.555, 2.603, 0.267], [10.703, 1.597, 6.266], [3.818, 4.947, 10.91], [3.745, 3.723, 7.145], [6.759, 9.92, 11.212], [10.169, 0.548, 2.021], [9.492, 9.063, 0.522], [6.894, 3.309, 3.511], [5.791, 0.804, 3.689], [8.8, 10.982, 6.998], [6.916, 11.139, 8.709], [8.966, 0.143, 11.192], [4.824, 9.78, 9.471], [3.353, 0.092, 1.968], [6.912, 1.625, 1.502], [0.028, 0.666, 11.298], [3.766, 9.698, 0.347], [7.077, 5.204, 5.776], [8.591, 6.618, 0.472], [5.297, 2.093, 5.865], [5.351, 6.796, 5.599], [2.114, 0.204, 9.797], [3.316, 9.075, 2.842], [0.313, 3.967, 7.193], [3.322, 6.983, 4.025], [3.644, 8.848, 5.864], [1.855, 4.266, 3.235], [6.448, 11.294, 6.126], [7.899, 4.666, 10.246], [3.907, 11.336, 5.225], [2.914, 6.424, 6.606], [0.129, 3.51, 4.641], [7.066, 8.879, 7.282], [3.069, 6.929, 1.751], [11.419, 5.596, 3.472], [6.92, 4.736, 1.261], [8.87, 4.986, 3.06], [4.855, 4.557, 4.869], [0.872, 2.476, 9.512], [8.331, 1.178, 3.848], [0.191, 10.266, 8.564], [10.443, 4.686, 9.445], [2.15, 4.953, 9.108], [8.592, 5.496, 7.762], [9.382, 3.76, 5.94], [2.217, 9.192, 9.675], [2.659, 10.673, 7.441]], "Si": [[2.85, 10.275, 5.872], [8.657, 5.186, 6.145], [1.298, 1.379, 10.537], [7.301, 4.714, 2.849], [9.8, 7.565, 1.018], [5.333, 0.579, 5.263], [3.774, 7.283, 5.575], [2.806, 10.023, 1.606], [7.335, 10.424, 7.271], [10.044, 1.138, 0.46], [4.199, 3.294, 5.692], [1.748, 10.497, 8.744], [7.457, 5.617, 11.462], [2.752, 1.61, 1.747], [8.96, 4.341, 8.998], [3.689, 9.05, 10.332], [4.693, 6.147, 10.238], [9.097, 11.367, 3.131], [6.018, 10.79, 10.001], [10.972, 3.147, 6.104], [9.86, 6.12, 3.652], [7.007, 1.757, 3.068]]}}, "structure_relaxed_by_dft": {"cubic_cell_side_angstrom": 11.472, "positions_angstrom": {"Al": [[0.527, 4.026, 8.888], [8.285, 10.29, 0.516], [3.319, 5.242, 7.793]], "B": [[0.617, 4.41, 3.85], [2.538, 4.743, 10.516], [5.877, 5.577, 4.983], [3.183, 7.674, 2.839], [2.488, 2.9, 3.512]], "Ca": [[8.391, 1.651, 6.674], [6.594, 6.877, 7.576], [7.54, 2.128, 10.766], [5.649, 11.275, 1.371], [4.123, 5.07, 2.607], [10.874, 10.769, 6.422], [0.535, 11.232, 3.316], [1.037, 5.896, 1.371], [0.056, 9.58, 10.931]], "O": [[9.8, 7.413, 2.684], [9.449, 6.284, 5.229], [11.225, 7.322, 0.382], [1.252, 10.049, 1.403], [3.637, 2.819, 2.429], [10.024, 10.652, 4.155], [1.638, 1.799, 2.947], [8.496, 2.892, 8.592], [5.622, 0.646, 10.721], [3.844, 7.462, 10.517], [2.953, 2.746, 4.812], [6.177, 6.428, 10.817], [6.279, 5.836, 3.558], [1.612, 4.49, 11.388], [7.941, 10.613, 2.228], [4.769, 5.93, 8.612], [2.354, 1.822, 0.259], [1.42, 10.341, 5.159], [9.561, 2.657, 0.289], [10.68, 1.564, 6.263], [3.905, 4.906, 10.87], [3.757, 3.717, 7.166], [6.803, 9.907, 11.172], [10.161, 0.574, 2.017], [9.534, 9.122, 0.566], [6.856, 3.338, 3.485], [5.776, 0.82, 3.67], [8.805, 10.968, 6.991], [6.886, 11.125, 8.654], [8.955, 0.201, 11.185], [4.836, 9.745, 9.472], [3.379, 0.084, 1.996], [6.884, 1.652, 1.484], [0.03, 0.695, 11.3], [3.779, 9.704, 0.356], [7.065, 5.193, 5.793], [8.562, 6.703, 0.484], [5.299, 2.073, 5.87], [5.32, 6.773, 5.638], [2.118, 0.2, 9.797], [3.291, 9.058, 2.847], [0.333, 3.933, 7.151], [3.32, 6.96, 4.025], [3.609, 8.828, 5.87], [1.849, 4.25, 3.256], [6.46, 11.257, 6.072], [7.962, 4.702, 10.272], [3.909, 11.314, 5.206], [2.858, 6.393, 6.593], [0.088, 3.454, 4.604], [7.087, 8.853, 7.249], [2.995, 6.908, 1.755], [11.393, 5.568, 3.481], [6.89, 4.806, 1.247], [8.841, 5.007, 3.045], [4.841, 4.539, 4.872], [0.903, 2.487, 9.522], [8.314, 1.217, 3.831], [0.202, 10.266, 8.559], [10.49, 4.688, 9.422], [2.157, 4.929, 9.134], [8.603, 5.49, 7.77], [9.37, 3.74, 5.949], [2.228, 9.192, 9.676], [2.678, 10.678, 7.439]], "Si": [[2.847, 10.269, 5.868], [8.647, 5.169, 6.154], [1.316, 1.382, 10.545], [7.267, 4.749, 2.838], [9.803, 7.605, 1.031], [5.333, 0.567, 5.241], [3.742, 7.259, 5.583], [2.814, 10.025, 1.618], [7.336, 10.403, 7.231], [10.049, 1.182, 0.462], [4.197, 3.278, 5.709], [1.761, 10.497, 8.737], [7.464, 5.67, 11.45], [2.77, 1.601, 1.767], [8.991, 4.355, 9.011], [3.695, 9.037, 10.344], [4.705, 6.158, 10.212], [9.079, 11.399, 3.125], [6.032, 10.77, 9.972], [10.958, 3.113, 6.08], [9.845, 6.12, 3.655], [6.983, 1.785, 3.054]]}}, "run_times": ["melt and quench on the learned potential PET-MAD-S 1.6 (with VASP's single points, to correct its pressure), 6 runs (99 to 104 atoms): 6,591 to 7,510 s each on 4 vCPUs (AMD EPYC).", "r²SCAN+rVV10 relaxation in VASP, 6 runs (99 to 104 atoms): 354 to 1,878 s each on 16 vCPUs (AMD EPYC, Intel Xeon).", "r²SCAN response to a field in VASP, 4 runs (99 to 104 atoms): 1,113 to 4,263 s each on 16 vCPUs (AMD EPYC, Intel Xeon).", "r²SCAN+rVV10 force constants in VASP, 4 runs (99 to 104 atoms): 645 to 922 s each on 16 vCPUs (AMD EPYC).", "r²SCAN+rVV10 elastic constants in VASP, 6 runs (99 to 104 atoms): 843 to 1,816 s each on 16 vCPUs (AMD EPYC, Intel Xeon).", "HSE06 levels in VASP, 4 runs (99 to 104 atoms): 145 to 244 s each on 16 vCPUs (AMD EPYC, Intel Xeon).", "r²SCAN optical spectrum in VASP, 4 runs (99 to 104 atoms): 596 to 1,289 s each on 16 vCPUs (AMD EPYC, Intel Xeon).", "r²SCAN response to a field in VASP (again, by damped steps, as the Born charges had missed their sum rule) (104 atoms): 2,692 s on 16 vCPUs (AMD EPYC)."]}